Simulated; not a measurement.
{"formula": "CaCu12", "space_group": "I4/mmm", "property": "relaxed structure and formation energy", "method": {"name": "r²SCAN", "program": "dft", "known_error": "On alloys and other crystals with few anions or none in our tests, it missed measured formation enthalpies by 0.05 eV per atom and volumes by 1.5% on average. Its competing phases and elements may have used any of our builds. Put on one zero, their energies agreed within 0.13 meV per atom in nine of ten, but about one magnetic run in fifty ended in another state."}, "notes": ["A learned potential took the relaxation's first steps, and DFT finished it. No distortion of lower symmetry was looked for, except any that an order of spins or orbitals brings, so the crystal may be unstable against one.", "The hull is built from a list of measured and predicted phases of these elements, in the same method. Most of those were relaxed by a learned potential and then loosely by DFT, which in a few left the potential's cell as it was.", "In our tests the cohesive energies of 22 transition metals missed by 0.4 eV per atom on average, and a compound carries its elements' errors in proportion.", "The states at the Fermi level are averaged over about 0.1 eV.", "A label such as Cu1 counts that element's sites, in the structure's order.", "The formation energy is relative to fcc Ca and fcc Cu.", "Our list of phases has no other structure of this formula, so none was compared."], "structure": {"cell": {"a": 8.387, "c": 4.797}, "sites": [["Ca", "2a", 0, 0, 0], ["Cu", "8f", 0.25, 0.25, 0.25], ["Cu", "8i", 0.3563, 0, 0], ["Cu", "8j", 0.2726, 0.5, 0]], "relaxed_in": "r²SCAN", "before_relaxation": {"source": "a calculated one from the Alexandria database", "space_group": "I4/mmm", "cell": {"a": 8.517, "c": 4.834}, "sites": [["Ca", "2a", 0, 0, 0], ["Cu", "8f", 0.25, 0.25, 0.25], ["Cu", "8i", 0.3561, 0, 0], ["Cu", "8j", 0.2737, 0.5, 0]]}}, "values": {"formation_energy_eV_per_atom": -0.026, "energy_above_hull_meV_per_atom": 27, "cohesive_energy_eV_per_atom": 3.78, "band_gap_eV": 0.0, "states_at_fermi_level_per_eV_per_atom": 0.31, "unenhanced_sommerfeld_coefficient_mJ_per_K2_per_mol_of_atoms": 0.72, "density_g_per_cm3": 7.9, "volume_Å3_per_atom": 12.98, "magnetic_order": "none", "dimensions_of_bonding": 3, "is_polar": false, "nearest_neighbours_Å": {"Cu–Cu": 2.4, "Ca–Cu": 2.99}, "neighbours": {"Ca": "20 Cu (4 at 2.99, 8 at 3.06 and 8 at 3.20 Å)", "Cu1": "10 Cu (2 at 2.40, 4 at 2.42 and 4 at 2.57 Å) and 2 Ca at 3.20 Å [icosahedron]", "Cu2": "13 Cu at 2.41 to 2.94 Å and 1 Ca at 2.99 Å", "Cu3": "10 Cu at 2.42 to 2.70 Å and 2 Ca at 3.06 Å [distorted icosahedron]"}, "lowest_mixture_of_other_formulas": [{"formula": "Cu", "share_of_atoms": 0.538}, {"formula": "CaCu5", "space_group": "P6/mmm", "share_of_atoms": 0.462, "formation_energy_eV_per_atom": -0.115, "structure_is_from": "the Materials Project"}], "energy_above_that_mixture_meV_per_atom": 27}, "notes_on_the_results": {"notes": ["The relaxed crystal is itself among the listed phases, one from Alexandria.", "No lower state came from starting with parallel spins."]}, "run_times": {"relaxation_and_ground_state": ["The learned potential PET-MAD, first guess at the structure, which DFT may not use (13 atoms): 15 s on 4 vCPUs (AMD EPYC).", "r²SCAN single point, 5 runs (13 atoms): from 9 s (180 k-points, light settings) to 20 s (500 k-points) on 4 vCPUs, summing to 75 s.", "r²SCAN relaxation, 2 runs (13 atoms, 4 steps): 8 s (256 k-points) and 13 s (500 k-points) on 16 vCPUs (AMD EPYC).", "r²SCAN single point with band energies (13 atoms, 256 k-points, bands at 140 k-points): 12 s on 16 vCPUs (AMD EPYC).", "Together these used 15 vCPU-minutes."]}}